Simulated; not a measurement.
{"formula": "C10H12MoO2S4", "space_group": "P-1", "property": "electric field gradients and quadrupole couplings", "method": {"name": "r²SCAN+rVV10", "program": "dft", "known_error": "In our tests on 74 crystals, 83 quadrupole couplings of various elements lay typically 10% from the measured ones, and within 25% four times in five, though small ones can be far off."}, "notes": ["The gradients are for atoms at rest. Vzz is the tensor's principal value of largest size. A coupling is the size of eQVzz/h, for the isotope's tabulated quadrupole moment Q (Stone, IAEA, INDC(NDS)-0833, 2021). A site's number counts its element's sites in the structure's order.", "Our tests had no ²H. Where water or a CH₃, NH₃ or NH₄ group turns, a measured coupling is an average, and can be far smaller."], "caution": "Some of these results are doubtful; see the notes after them.", "values": {"sites": {"Mo": {"Vzz_1e21_V_per_m2": -15.7, "asymmetry": 0.36, "isotope": "95Mo", "quadrupole_coupling_size_MHz": 8.34, "highest_NQR_line_MHz": 2.44}, "H1": {"Vzz_1e21_V_per_m2": 2.83, "asymmetry": 0.04, "isotope": "2H", "quadrupole_coupling_size_MHz": 0.196, "highest_NQR_line_MHz": 0.149}, "H2": {"Vzz_1e21_V_per_m2": 2.74, "asymmetry": 0.03, "isotope": "2H", "quadrupole_coupling_size_MHz": 0.19, "highest_NQR_line_MHz": 0.144}, "H3": {"Vzz_1e21_V_per_m2": 2.76, "asymmetry": 0.02, "isotope": "2H", "quadrupole_coupling_size_MHz": 0.191, "highest_NQR_line_MHz": 0.144}, "H4": {"Vzz_1e21_V_per_m2": 2.76, "asymmetry": 0.04, "isotope": "2H", "quadrupole_coupling_size_MHz": 0.19, "highest_NQR_line_MHz": 0.145}, "H5": {"Vzz_1e21_V_per_m2": 2.76, "asymmetry": 0.04, "isotope": "2H", "quadrupole_coupling_size_MHz": 0.19, "highest_NQR_line_MHz": 0.145}, "H6": {"Vzz_1e21_V_per_m2": 2.78, "asymmetry": 0.05, "isotope": "2H", "quadrupole_coupling_size_MHz": 0.192, "highest_NQR_line_MHz": 0.147}, "H7": {"Vzz_1e21_V_per_m2": 2.78, "asymmetry": 0.03, "isotope": "2H", "quadrupole_coupling_size_MHz": 0.192, "highest_NQR_line_MHz": 0.145}, "H8": {"Vzz_1e21_V_per_m2": 2.77, "asymmetry": 0.05, "isotope": "2H", "quadrupole_coupling_size_MHz": 0.191, "highest_NQR_line_MHz": 0.146}, "H9": {"Vzz_1e21_V_per_m2": 2.72, "asymmetry": 0.03, "isotope": "2H", "quadrupole_coupling_size_MHz": 0.188, "highest_NQR_line_MHz": 0.142}, "H10": {"Vzz_1e21_V_per_m2": 2.73, "asymmetry": 0.03, "isotope": "2H", "quadrupole_coupling_size_MHz": 0.189, "highest_NQR_line_MHz": 0.143}, "H11": {"Vzz_1e21_V_per_m2": 2.8, "asymmetry": 0.03, "isotope": "2H", "quadrupole_coupling_size_MHz": 0.194, "highest_NQR_line_MHz": 0.147}, "H12": {"Vzz_1e21_V_per_m2": 2.82, "asymmetry": 0.04, "isotope": "2H", "quadrupole_coupling_size_MHz": 0.195, "highest_NQR_line_MHz": 0.148}, "C1": {"Vzz_1e21_V_per_m2": -2.17, "asymmetry": 0.78}, "C2": {"Vzz_1e21_V_per_m2": -6.43, "asymmetry": 0.06}, "C3": {"Vzz_1e21_V_per_m2": 1.15, "asymmetry": 0.44}, "C4": {"Vzz_1e21_V_per_m2": -2.24, "asymmetry": 0.84}, "C5": {"Vzz_1e21_V_per_m2": 1.18, "asymmetry": 0.28}, "C6": {"Vzz_1e21_V_per_m2": 1.01, "asymmetry": 0.48}, "C7": {"Vzz_1e21_V_per_m2": -2.11, "asymmetry": 0.75}, "C8": {"Vzz_1e21_V_per_m2": 1.16, "asymmetry": 0.3}, "C9": {"Vzz_1e21_V_per_m2": -6.42, "asymmetry": 0.05}, "C10": {"Vzz_1e21_V_per_m2": -2.14, "asymmetry": 0.78}, "O1": {"Vzz_1e21_V_per_m2": 1.12, "asymmetry": 0.89, "Vzz_axis": "at 89° to its shortest bond (to C)", "isotope": "17O", "quadrupole_coupling_size_MHz": 0.693, "highest_NQR_line_MHz": 0.187}, "O2": {"Vzz_1e21_V_per_m2": -1.08, "asymmetry": 1.0, "isotope": "17O", "quadrupole_coupling_size_MHz": 0.668, "highest_NQR_line_MHz": 0.177}, "S1": {"Vzz_1e21_V_per_m2": -12.2, "asymmetry": 0.97, "isotope": "33S", "quadrupole_coupling_size_MHz": 20.5, "highest_NQR_line_MHz": 11.8}, "S2": {"Vzz_1e21_V_per_m2": 12.2, "asymmetry": 0.93, "isotope": "33S", "quadrupole_coupling_size_MHz": 20.4, "highest_NQR_line_MHz": 11.6}, "S3": {"Vzz_1e21_V_per_m2": 11.9, "asymmetry": 0.95, "isotope": "33S", "quadrupole_coupling_size_MHz": 19.9, "highest_NQR_line_MHz": 11.4}, "S4": {"Vzz_1e21_V_per_m2": -12.2, "asymmetry": 0.97, "isotope": "33S", "quadrupole_coupling_size_MHz": 20.5, "highest_NQR_line_MHz": 11.7}}}, "structure": {"cell": {"a": 7.011, "b": 7.337, "c": 13.635, "alpha": 93.23, "beta": 92.26, "gamma": 95.06}, "sites": [["Mo", "2i", 0.226, 0.2789, 0.2365], ["H", "2i", 0.0724, 0.7804, 0.4841], ["H", "2i", 0.146, 0.6344, 0.1104], ["H", "2i", 0.2225, 0.1246, 0.8505], ["H", "2i", 0.1462, 0.8751, 0.1146], ["H", "2i", 0.1718, 0.3547, 0.8418], ["H", "2i", 0.2349, 0.3197, 0.583], ["H", "2i", 0.2829, 0.914, 0.4546], ["H", "2i", 0.2968, 0.7643, 0.0333], ["H", "2i", 0.2906, 0.7648, 0.5514], ["H", "2i", 0.3801, 0.2726, 0.4826], ["H", "2i", 0.3751, 0.1316, 0.5836], ["H", "2i", 0.4036, 0.3039, 0.8808], ["C", "2i", -0.0015, 0.7396, 0.9877], ["C", "2i", 0.0433, 0.1032, 0.2995], ["C", "2i", 0.1567, 0.7536, 0.0654], ["C", "2i", 0.191, 0.2663, 0.9891], ["C", "2i", 0.2512, 0.2631, 0.885], ["C", "2i", 0.2267, 0.7803, 0.4781], ["C", "2i", 0.2774, 0.6305, 0.4074], ["C", "2i", 0.3717, 0.2726, 0.5626], ["C", "2i", 0.3979, 0.0801, 0.2514], ["C", "2i", 0.4648, 0.6081, 0.3876], ["O", "2i", 0.0585, 1.0028, 0.665], ["O", "2i", 0.4933, 0.9621, 0.2605], ["S", "2i", 0.0586, 0.7343, 0.8672], ["S", "2i", 0.0953, 0.4851, 0.3519], ["S", "2i", 0.3663, 0.2685, 0.0801], ["S", "2i", 0.4832, 0.5587, 0.6973]], "relaxed_in": "r²SCAN+rVV10", "starting_structure": "a measured one from the Crystallography Open Database"}, "ground_state": {"method": "r²SCAN+rVV10", "program": "dft", "energy_above_hull_meV_per_atom": 196, "magnetic_order": "none"}, "notes_on_the_results": {"notes": ["By Löwdin's projections, O1's p orbital along the axis of Vzz holds 1.48 electrons, and the two across it 1.53 each on average; O2's p orbital along the axis of Vzz holds 1.57 electrons, and the two across it 1.49 each on average. These counts move charge from anions to cations, so they compare only between sites with like neighbours, and to about 0.03 electron. In our tests an imbalance of under 0.2 electron followed the gradient poorly.", "Where the asymmetry is near 1, Vzz's sign and axis say little.", "The remaining notes are on the crystal's structure and ground state.", "Its volume ends 6% smaller than in the measured structure from which it began. The calculation leaves out thermal and zero-point expansion.", "In our tests on crystals of molecules, so narrow a gap in r²SCAN+rVV10 was typically 25 to 40% narrower than HSE06's."]}, "run_times": {"this_property": ["r²SCAN+rVV10 single point with electric field gradients (58 atoms, 60 k-points): 26 s on 16 vCPUs (AMD EPYC).", "r²SCAN+rVV10 single point (58 atoms, 60 k-points): 28 s on 16 vCPUs (AMD EPYC).", "Together these used 14 vCPU-minutes."]}}